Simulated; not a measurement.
{"formula": "LaMgAg4", "space_group": "F-43m", "property": "optical response and colour of a metal", "method": {"name": "r²SCAN", "program": "dft", "known_error": "In our tests on 21 metals, its reflectance near 633 nm missed the measured one by 4 percentage points in the median, but by 19 to 28 in copper, TiN and AuAl₂, and in an earlier test by 38 in VN."}, "notes": ["The spectrum is that of independent particles, without local fields or spin–orbit coupling. The free electrons' damping isn't calculated, but taken as 0.1 eV. The transitions between bands are smeared by 0.1 eV, and their lifetimes, which would smooth peaks and dips, are left out.", "A reflectance is a flat surface's at normal incidence, and the colour is that of its mirror reflection in daylight. They and ε are means over polarisations. The film is free-standing and has that mean ε, and the sunlight is AM1.5G. The sphere is far smaller than the wavelength, and a value for a range is a mean over photon energy.", "r²SCAN puts the filled d bands of Ag too high, so any transitions from them begin too low, in a true metal by some tenths of an eV. r²SCAN misplaces the f levels of La, so the transitions from or to them are unreliable.", "The lowest plasmon is taken as the first energy at which ε₁ rises through zero with an ε₂ under 2, or under 5 if that zero is sharp. The strongest peak of energy loss can lie far higher. Over 8 eV ε₁ often grazes zero, so the plasmon can be many eV wide, and another zero could have counted. Its energy hasn't been tested against measurement."], "structure": {"cell": {"a": 7.989}, "sites": [["La", "4a", 0, 0, 0], ["Mg", "4c", 0.25, 0.25, 0.25], ["Ag", "16e", 0.6239, 0.6239, 0.6239]], "relaxed_in": "r²SCAN", "starting_structure": "a calculated one from the Alexandria database"}, "values": {"unscreened_plasma_energy_of_free_electrons_eV": 4.05, "lowest_plasmon_eV": 9.17, "interband_onset_eV": null, "reflectance_percent": {"450 nm": 54, "550 nm": 59, "633 nm": 66, "650 nm": 67}, "permittivity_at_633_nm": {"ε1": -10, "ε2": 14}, "interband_ε2": {"0.5 eV": 65, "0.75 eV": 61, "1 eV": 33, "1.25 eV": 34, "1.5 eV": 29, "2 eV": 14, "3 eV": 7.5, "5 eV": 4.0}, "plasmonic_quality_−ε1/ε2_at_633_nm": 0.72, "colour_CIELAB": {"L*": 82, "a*": 1, "b*": 5, "C*": 5}, "sunlight_absorbed_by_an_opaque_piece_percent": 36, "daylight_through_a_10_nm_film_percent": 31, "absorption_of_a_small_sphere_in_water_um2_per_um3": {"400 to 700 nm": 25, "700 to 1350 nm": 4.5}, "mean_interband_ε2_from_800_to_2500_nm": 44}, "ground_state": {"method": "r²SCAN", "program": "dft", "energy_above_hull_meV_per_atom": 41, "magnetic_order": "none"}, "notes_on_the_results": {"notes": ["The mean ε₁ first rises through zero at 5.66 eV, but with an ε₂ of 3.6 that is too damped to count as a plasmon. With such a loss a zero counts only if its width is under a fifth of its energy, and this one's width is 1.62 eV. The lowest zero that is sharp, or has little loss, is the plasmon at 9.17 eV.", "Up to 8 eV, the mean ε₂ of the transitions between bands has local peaks of 69 at 0.6 eV and 6.0 at 6.2 eV. It is already over 1 at 0.3 eV, the lowest energy that is looked at, so no onset is given. A clear window, in which it stays under 1 just above the plasmon, is looked for only where the plasmon lies under 5 eV.", "Between 0.5 and 5 eV, a small sphere of it in water absorbs with its most prominent peak at 4.76 eV, where its cross-section for each volume is 105 μm² per μm³ and ε is −1.9 + 4.2i. The sphere's plasmon needs ε₁ near −3.5 and a small ε₂."]}, "run_times": {"this_property": ["r²SCAN single point with independent-particle optics (6 atoms, 8×8×8 k-mesh, 98 bands, k·p interpolation between the k-points): 39 s on 4 vCPUs (AMD EPYC)."]}}